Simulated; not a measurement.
{"formula": "Ba6SbB3S12", "space_group": "P2_1/c", "property": "relaxed structure and ground state", "method": {"name": "LAK", "program": "VASP 6.6.1", "in_general": "The crystal is relaxed with density functional theory in VASP, a plane-wave PAW code, using LAK, a meta-GGA functional, with spin. DFT starts from a learned potential's guess (PET-MAD or PET-OMat) where that lies near the starting structure, and from the starting structure too where the guess goes far. A few collinear magnetic orders are tried wherever a moment survives, and the relaxation keeps the starting symmetry unless such an order lowers it. All this is at 0 K, for perfectly ordered crystals, without zero-point energy, spin–orbit coupling, a Hubbard U or long-range dispersion forces. VASP gives the energies, forces and stresses, and our own optimiser moves the atoms and the cell, with the stress corrected for the finite cutoff."}, "structure": {"cell": {"a": 13.13, "b": 21.406, "c": 8.645, "beta": 102.23}, "sites": [["Ba", "4e", 0.0123, 0.1566, 0.3659], ["Ba", "4e", 0.1088, 0.6324, 0.661], ["Ba", "4e", 0.2629, 0.0811, 0.0543], ["Ba", "4e", 0.2663, 0.0108, 0.5508], ["Ba", "4e", 0.3676, 0.6383, 0.4052], ["Ba", "4e", 0.4898, 0.6655, 0.9669], ["Sb", "4e", 0.2571, 0.2443, 0.2311], ["B", "4e", 0.0557, 0.0063, 0.7673], ["B", "4e", 0.2414, 0.7214, 0.0245], ["B", "4e", 0.473, 0.5301, 0.7336], ["S", "4e", 0.0784, 0.0168, 0.2398], ["S", "4e", 0.0911, 0.084, 0.7067], ["S", "4e", 0.1054, 0.2042, 0.0366], ["S", "4e", 0.148, 0.7321, 0.3896], ["S", "4e", 0.1612, 0.5479, 0.3452], ["S", "4e", 0.2243, 0.6371, 0.0289], ["S", "4e", 0.2619, 0.1502, 0.4045], ["S", "4e", 0.34, 0.5553, 0.7312], ["S", "4e", 0.3553, 0.744, 0.6538], ["S", "4e", 0.4024, 0.2063, 0.1188], ["S", "4e", 0.4339, 0.4135, 0.3139], ["S", "4e", 0.4902, 0.5497, 0.2074]], "relaxed_in": "LAK", "starting_structure": "a measured one from the Crystallography Open Database", "before_relaxation": {"space_group": "P2_1/c", "cell": {"a": 12.925, "b": 21.139, "c": 8.419, "beta": 101.74}, "sites": [["Ba", "4e", 0.0126, 0.159, 0.3737], ["Ba", "4e", 0.1091, 0.6313, 0.6559], ["Ba", "4e", 0.2638, 0.0829, 0.0563], ["Ba", "4e", 0.2687, 0.0124, 0.5466], ["Ba", "4e", 0.3694, 0.6373, 0.403], ["Ba", "4e", 0.4865, 0.667, 0.9672], ["Sb", "4e", 0.2602, 0.2471, 0.2368], ["B", "4e", 0.0562, 0.0051, 0.7679], ["B", "4e", 0.2359, 0.7206, 0.0245], ["B", "4e", 0.4715, 0.5309, 0.734], ["S", "4e", 0.0785, 0.0196, 0.2357], ["S", "4e", 0.0914, 0.0843, 0.7092], ["S", "4e", 0.1116, 0.2049, 0.0375], ["S", "4e", 0.1332, 0.7378, 0.3924], ["S", "4e", 0.1647, 0.5492, 0.3426], ["S", "4e", 0.2311, 0.6351, 0.0287], ["S", "4e", 0.2633, 0.1532, 0.4149], ["S", "4e", 0.3364, 0.5559, 0.7263], ["S", "4e", 0.3461, 0.7396, 0.6566], ["S", "4e", 0.4083, 0.2063, 0.1268], ["S", "4e", 0.4335, 0.4127, 0.3144], ["S", "4e", 0.4939, 0.5497, 0.2012]]}}, "values": {"volume_Å3_per_atom": 26.98, "density_g_per_cm3": 3.81, "formation_energy_eV_per_atom": -1.649, "band_gap_eV": 3.03, "least_direct_gap_eV": 3.03, "magnetic_order": "none"}, "measured": ["The calculation began from the structure of COD 4342932 (Li et al., Inorganic Chemistry, 2015, doi:10.1021/acs.inorgchem.5b00189)."], "notes_on_the_results": {"notes": ["Relaxed Ba₆SbB₃S₁₂: space group P2_1/c, 88 atoms in the primitive cell, 26.98 Å³ per atom, 3.81 g/cm³", "Neighbours: Ba1 has 8 S at 3.15 to 3.49 Å [1 more S at 4.06 Å]. Ba2 has 9 S (8 at 3.22 to 3.49 and 1 at 4.03 Å) [1 more S at 4.53 Å]. Ba3 and Ba6 have 9 S at 3.23 to 3.69 Å. Ba4 has 8 S at 3.21 to 3.42 Å. Ba5 has 9 S at 3.15 to 3.49 Å. Sb has 3 S (1 at 2.46, 1 at 2.47 and 1 at 2.50 Å) [SbS₃ trigonal pyramid]. B1, B2 and B3 have 3 S at 1.80 to 1.83 Å. S1, S2, S4, S11 and S12 have 1 B at 1.80 to 1.83 Å and 4 Ba at 3.15 to 3.52 Å. S3, S7 and S10 have 1 Sb at 2.46 to 2.50 Å and 4 Ba at 3.23 to 3.67 Å. S5, S6 and S8 have 1 B at 1.82 Å and 5 Ba at 3.21 to 3.69 Å. S9 has 1 B at 1.82 Å and 5 Ba (4 at 3.15 to 3.35 and 1 at 4.03 Å). The shortest Ba–B distance is 3.51 Å and Ba–Sb 3.82 Å.", "Formation energy: −1.649 eV per atom, from bcc Ba (space group Im-3m), rhombohedral Sb (space group R-3m), α-rhombohedral B (space group R-3m) and orthorhombic S₈ (space group Fddd).", "Magnetism: no moments survive from a start with parallel spins.", "Band gap (LAK): 3.03 eV, direct, at a point near k = (0.12, 0, −0.15). Here k is in the reciprocal axes of the conventional cell."]}, "run_times": {"this_calculation": ["The learned potential PET-MAD, first guess at the structure, which DFT may not use (88 atoms): 20 s on 4 vCPUs (AMD EPYC).", "VASP, LAK single point, 2 runs (88 atoms): 58 min (4 k-points, spin-polarised, light settings) and 69 min (12 k-points) on 16 vCPUs (AMD EPYC).", "The learned potential PET-OMat, finite-difference Hessian to precondition DFT's relaxation (88 atoms): 60 s on 4 vCPUs (AMD EPYC).", "VASP, LAK relaxation (88 atoms, 4 k-points, 5 steps): 2.0 h on 32 vCPUs (AMD EPYC).", "VASP, LAK single point with band energies (88 atoms, 6 k-points, bands at 91 k-points): 6.1 h on 32 vCPUs (AMD EPYC).", "Together these used 294 vCPU-hours."]}}